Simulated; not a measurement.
{"formula": "C16H18ClNO", "space_group": "P-1", "property": "relaxed structure and formation energy", "method": {"name": "r²SCAN+rVV10", "program": "dft", "known_error": "On molecular and organic crystals with hydrogen in our tests, none with a Hubbard U, it put 14 formation energies 0.1 eV per atom below their measured enthalpies, and made volumes 5% too small, on average. Its competing phases and elements may have used any of our builds. Put on one zero, their energies agreed within 0.13 meV per atom in nine of ten, but about one magnetic run in fifty ended in another state."}, "notes": ["The hull is built from a list of measured and predicted phases of these elements, in the same method. Most of those were relaxed by a learned potential and then loosely by DFT, which in a few left the potential's cell as it was.", "The formation energy leaves out zero-point energy, which matters with so much hydrogen, and in our tests those of compounds rich in N–H bonds lay 0.06 to 0.19 eV per atom below their measured enthalpies.", "The cohesive energy is relative to free atoms, and not to free molecules.", "An organic compound can lie far above the hull and still keep, since its bonds change only over high barriers.", "The groups are judged by their atoms' distances, and leave out bonds to metals.", "A label such as C1 counts that element's sites, in the structure's order.", "The formation energy is relative to graphite, H₂ molecules, O₂ molecules, N₂ molecules and Cl₂ molecules.", "Our list of phases has no other structure of this formula, so none was compared.", "In a crystal of molecules, the gap in r²SCAN+rVV10 was typically 35 to 45% narrower than by G₀W₀ in our tests."], "structure": {"cell": {"a": 8.439, "b": 9.134, "c": 9.644, "alpha": 105.24, "beta": 105.01, "gamma": 102.03}, "sites": [["C", "2i", -0.0101, 0.0452, 0.2362], ["C", "2i", 0.019, 0.3242, 0.2809], ["C", "2i", 0.0499, 0.9077, 0.1862], ["C", "2i", 0.0721, 0.1923, 0.2295], ["C", "2i", 0.1175, 0.6873, 0.6628], ["C", "2i", 0.1482, 0.9655, 0.7081], ["C", "2i", 0.2019, 0.8334, 0.6592], ["C", "2i", 0.18, 0.8964, 0.1328], ["C", "2i", 0.2516, 0.7585, 0.0853], ["C", "2i", 0.3137, 0.9948, 0.0897], ["C", "2i", 0.3312, 0.6893, 0.2039], ["C", "2i", 0.3769, 0.36, 0.5866], ["C", "2i", 0.4418, 0.5927, 0.1445], ["C", "2i", 0.4338, 0.8135, 0.3605], ["C", "2i", 0.487, 0.2631, 0.527], ["C", "2i", 0.4789, 0.4836, 0.7432], ["H", "2i", 0.0856, 0.4378, 0.2777], ["H", "2i", 0.1577, 0.5833, 0.6226], ["H", "2i", 0.2145, 0.0784, 0.7041], ["H", "2i", 0.1778, 0.2031, 0.1847], ["H", "2i", 0.1623, 0.6626, -0.0178], ["H", "2i", 0.3107, 0.8448, 0.6188], ["H", "2i", 0.2241, 0.6075, 0.2155], ["H", "2i", 0.2639, 0.2798, 0.5922], ["H", "2i", 0.3274, 0.4174, 0.5058], ["H", "2i", 0.3642, 0.5017, 0.0345], ["H", "2i", 0.3511, 0.8782, 0.4032], ["H", "2i", 0.4109, 0.1724, 0.4161], ["H", "2i", 0.3979, 0.5493, 0.7878], ["H", "2i", 0.419, 0.4275, 0.2666], ["H", "2i", 0.4096, 0.658, 0.4919], ["H", "2i", 0.467, 0.8564, -0.0012], ["H", "2i", 0.4642, 0.0988, 0.6508], ["H", "2i", 0.4555, 0.3283, 0.8753], ["O", "2i", 0.3564, 0.13, 0.086], ["N", "2i", 0.3762, 0.8705, 0.0502], ["Cl", "2i", 0.0618, 0.2701, 0.7998]], "relaxed_in": "r²SCAN+rVV10", "before_relaxation": {"source": "a measured one from the Crystallography Open Database", "space_group": "P-1", "cell": {"a": 8.664, "b": 9.292, "c": 9.918, "alpha": 104.91, "beta": 103.76, "gamma": 101.3}, "sites": [["C", "2i", 0.0058, 0.05, 0.2377], ["C", "2i", 0.0216, 0.3174, 0.2614], ["C", "2i", 0.0653, 0.9125, 0.1919], ["C", "2i", 0.0735, 0.1859, 0.2158], ["C", "2i", 0.0997, 0.6868, 0.672], ["C", "2i", 0.117, 0.9504, 0.6963], ["C", "2i", 0.1691, 0.8208, 0.6529], ["C", "2i", 0.1929, 0.8977, 0.1416], ["C", "2i", 0.2639, 0.7613, 0.0977], ["C", "2i", 0.322, 0.9922, 0.0956], ["C", "2i", 0.3424, 0.6941, 0.2126], ["C", "2i", 0.3769, 0.3626, 0.5939], ["C", "2i", 0.4401, 0.5876, 0.1522], ["C", "2i", 0.4472, 0.8147, 0.3575], ["C", "2i", 0.4751, 0.2589, 0.5321], ["C", "2i", 0.4819, 0.4845, 0.7375], ["H", "2i", 0.067, 0.405, 0.246], ["H", "2i", 0.134, 0.6, 0.648], ["H", "2i", 0.153, 0.042, 0.675], ["H", "2i", 0.154, 0.192, 0.173], ["H", "2i", 0.193, 0.685, 0.008], ["H", "2i", 0.242, 0.817, 0.6], ["H", "2i", 0.245, 0.629, 0.225], ["H", "2i", 0.278, 0.297, 0.612], ["H", "2i", 0.334, 0.411, 0.525], ["H", "2i", 0.375, 0.509, 0.057], ["H", "2i", 0.375, 0.876, 0.396], ["H", "2i", 0.405, 0.179, 0.436], ["H", "2i", 0.419, 0.549, 0.776], ["H", "2i", 0.429, 0.445, 0.279], ["H", "2i", 0.433, 0.681, 0.483], ["H", "2i", 0.454, 0.862, 0.019], ["H", "2i", 0.467, 0.121, 0.662], ["H", "2i", 0.475, 0.351, 0.877], ["O", "2i", 0.3615, 0.1229, 0.0889], ["N", "2i", 0.3817, 0.8697, 0.0588], ["Cl", "2i", 0.0464, 0.2584, 0.7922]]}}, "values": {"formation_energy_eV_per_atom": -0.111, "energy_above_hull_meV_per_atom": 195, "cohesive_energy_eV_per_atom": 4.82, "band_gap_eV": 2.9, "gap_is_direct": false, "least_direct_gap_eV": 2.97, "density_g_per_cm3": 1.38, "volume_Å3_per_atom": 8.94, "magnetic_order": "none", "covalent_groups_of_non_metals_per_formula_unit": {"C16H18ClNO": 1}, "dimensions_of_bonding": 0, "is_polar": false, "nearest_neighbours_Å": {"H–N": 1.03, "C–H": 1.08, "C–O": 1.23, "C–C": 1.34, "C–Cl": 1.76}, "neighbours": {"C1": "3 C (2 at 1.40 and 1 at 1.46 Å)", "C2, C4, C5, C6 and C7": "1 H at 1.08 Å and 2 C at 1.39 to 1.40 Å (C–C–C 119 to 121°)", "C3": "2 C at 1.34 and 1.46 Å (130° apart) and 1 Cl at 1.76 Å", "C8": "3 C (1 at 1.34, 1 at 1.51 and 1 at 1.52 Å)", "C9": "1 H at 1.10 Å, 1 N at 1.48 Å and 2 C at 1.52 Å", "C10": "1 O at 1.23 Å, 1 N at 1.36 Å and 1 C at 1.51 Å", "C11": "1 H at 1.10 Å and 3 C (1 at 1.52 and 2 at 1.53 Å)", "C12, C13, C14, C15 and C16": "2 H at 1.09 to 1.10 Å (106 to 107° apart) and 2 C at 1.52 to 1.53 Å (C–C–C 111 to 112°)", "H1, H2, H3, H4, H5, H6, H7, H8, H9, H10, H11, H12, H13, H14, H15, H17 and H18": "1 C at 1.08 to 1.10 Å", "H16": "1 N at 1.03 Å, facing 1 O at 1.87 Å (N–H···O 170°)", "O": "1 C at 1.23 Å", "N": "1 H at 1.03 Å and 2 C at 1.36 and 1.48 Å (C–N–C 95°)", "Cl": "1 C at 1.76 Å"}, "lowest_mixture_of_other_formulas": [{"formula": "CH4", "space_group": "I-43m", "share_of_atoms": 0.405, "formation_energy_eV_per_atom": -0.258, "structure_is_from": "the Materials Project"}, {"formula": "C", "share_of_atoms": 0.351}, {"formula": "NH4Cl", "space_group": "P-43m", "share_of_atoms": 0.162, "formation_energy_eV_per_atom": -0.706, "structure_is_from": "the Materials Project"}, {"formula": "H2O", "space_group": "R-3", "share_of_atoms": 0.081, "formation_energy_eV_per_atom": -1.067, "structure_is_from": "the Materials Project"}], "energy_above_that_mixture_meV_per_atom": 195}, "measured": ["The calculation began from the structure of COD 4020099 (Journal of Organic Chemistry, 2005, doi:10.1021/jo0480996)."], "notes_on_the_results": {"notes": ["DFT reaches this structure both by itself and after a learned potential has taken the relaxation's first steps. No distortion of lower symmetry was looked for, except any that an order of spins or orbitals brings, so the crystal may be unstable against one.", "Its volume ends 8% smaller than in the measured structure from which it began. The calculation leaves out thermal and zero-point expansion.", "The strongest bonds, judged by their lengths, form separate C₁₆H₁₈ONCl groups, and the shortest contact between those is H–O at 1.87 Å. Between atoms other than H it is O–N at 2.89 Å.", "No moments survive from a start with parallel spins.", "The band gap is indirect, from the zone-boundary point k = (0.5, −0.5, 0) to the zone-boundary point k = (0.5, 0.5, −0.5). The least direct gap lies at a point near k = (0.25, −0.54, 0.24). Here k is in the reciprocal axes of the conventional cell."]}, "run_times": {"relaxation_and_ground_state": ["The learned potential PET-MAD, first guess at the structure, which DFT may not use (74 atoms): 36 s on 4 vCPUs (Intel Xeon).", "r²SCAN+rVV10 single point, 2 runs (74 atoms, 18 k-points, spin-polarised): 25 to 28 s each on 16 vCPUs (Intel Xeon).", "r²SCAN+rVV10 relaxation, 4 runs (74 atoms): from 14 s (18 k-points, 2 steps) to 82 s (18 k-points, 16 steps) on 16 vCPUs (Intel Xeon), summing to 3.5 min.", "r²SCAN+rVV10 single point with band energies, 3 runs (74 atoms, 18 k-points): from 19 s (bands at 15 k-points) to 41 s (bands at 78 k-points) on 16 vCPUs (Intel Xeon), summing to 1.7 min.", "Together these used 99 vCPU-minutes."]}}